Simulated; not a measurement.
{"step": "CHCHCHC* → CHCHC* + CH*", "face": "θ-CuAl₂(101)", "about": "Part of a network of reactions for the thermal atomic layer deposition of CuAl2 on itself. The slab was cut from the crystal at rev-vdW-DF2's lattice (a = 6.044, c = 4.870 Å), and is 6.3 Å thick, with its lowest 42% of atoms held and Al and Cu outermost. In rev-vdW-DF2 its surface energy is 20% above that of the lowest face that was tried, (001), at chemical potentials midway between those of the film's equilibria with its two neighbouring solids. In rev-vdW-DF2's tests of this slab with Cl, CO and an adatom, a finer k-mesh than the energies' moved an energy of adsorption by up to 0.03 eV (2.5%), a wider cell (where the site was the same) by 0.01 eV (1.1%), and more held layers by 0.11 eV (10.4%), where the percentages are of those energies' mean size. By rev-vdW-DF2's static energies this ending would take up more Al even at the film's Al-poor limit, so a lone fragment here binds to a face that would probably be partly covered. The film is taken to be this form of the crystal, though it may grow in another, or be amorphous.", "method": "Plane-wave PAW DFT in our DFT code. rev-vdW-DF2 made the structures and vibrations, from starts that learned potentials proposed, and r²SCAN+rVV10, optB88-vdW and RPBE are single points on those structures. optB88-vdW is close kin to rev-vdW-DF2, so their agreement shows little, and RPBE has no dispersion, so it binds large fragments too weakly. A star marks what is adsorbed. Each fragment is alone in its cell on a clean face, where a film that grows is crowded and rough. Energies are electronic, with no zero-point energy unless they say so. The slab is Al48Cu24, with its lowest 30 atoms held, in a cell of 1.41 nm² by 22.5 Å, with a dipole correction. Its k-mesh is 2×2 shifted for structures and 3×3 shifted for energies, which are extrapolated from a Gaussian smearing of 0.2 eV. Each energy had a search for lower electronic states. rev-vdW-DF2's also tested for a magnet, and the other methods have spin only where it found one. Wavenumbers are with the slab held still, so by the reduced mass the stretch of a bond to one of its atoms is too low, by up to about half where that atom is much the lighter. Reactants and products are each at their lowest found, and apart, from runs that aren't among those timed here. Atoms count as bonded within 1.22 times the sum of their covalent radii plus 0.1 Å, and hollows of different stacking aren't told apart.", "search": "The learned potential PET-MAD began 18 scans and 40 guesses with the bonds half made, and refined the lowest, which it also tried at 24 other places. Another learned potential climbed from 32 copies of the lowest tops. DFT tried 4 of the lowest paths, and a lower one may exist. Moves between sites and conformers are taken to be faster than the step. One calculator jumped between all these structures, which is the likely cause of any warning on its trajectory's energy.", "known_errors": ["Against 15 barriers of small molecules on Ru, Rh, Ir and NiAl, derived from measurements (three are those of functionals that match molecular beams, one of them RPBE), the mean absolute error was 0.41 eV (46% of the mean size) in rev-vdW-DF2, 0.50 (55%) in r²SCAN+rVV10, 0.35 (39%) in optB88-vdW and 0.16 (18%) in RPBE. On average rev-vdW-DF2 put the 7 from the gas 0.56 eV (77%) too low, the 5 splittings on the surface 0.29 eV (31%) too low and the 3 recombinations 0.28 eV (22%) too high. In rev-vdW-DF2, 29 differences between them of over 0.2 eV (0.87 on average) were 58% off, and 86% had the right sign. So rev-vdW-DF2 missed our pass mark (0.2 eV and 25%, with differences under 50% off and 85% right in sign). RPBE met it. Trends between faces are barely tested. No measured case had a halogen, a precursor or a large ligand, or was on Mo or a silicide.", "A random 162 steps were searched again on PET-MAD alone, about three times as hard and from another seed. In rev-vdW-DF2 its top was over 0.1 eV lower (about 14% of a typical barrier) in 24, and that much higher in 11. Only 10 of the lower ones were converged saddles that lead to the products, and those were at most 0.5 eV lower.", "As a test of the program alone, VASP made r²SCAN+rVV10 single points on the same structures for 1099 steps of smaller fragments without spin. Its barriers differed from our DFT code's by a mean 0.004 eV (0.6% of their mean size), and by at most 0.03."], "outcome": "The top is a saddle that was converged on DFT's forces, with a negative curvature along its mode. DFT relaxations from its two sides gave the structures before and after it. Those could stop at 0.05 eV/Å, so either may be a shelf and no true minimum.", "top_above_the_reactants_eV": {"rev-vdW-DF2": 1.44, "r²SCAN+rVV10": 1.63, "optB88-vdW": 1.46, "RPBE": 1.58, "range": "0.19 eV, 12% of their mean size (0.19 eV without RPBE)"}, "reaction_energy_eV": {"rev-vdW-DF2": 0.32, "r²SCAN+rVV10": 0.25, "optB88-vdW": 0.32, "RPBE": 0.39, "range": "0.14 eV, 44% of their mean size (0.07 eV without RPBE)", "signs": "agree"}, "rates": {"about": "By transition-state theory, at kT/h over the highest in free energy of the top and the two sides, with no tunnelling, diffusion or count of equivalent paths. Where two fragments meet, a constant is per site, and is to be multiplied by both coverages. The adsorbate's atoms vibrate harmonically on a rigid slab, with imaginary modes and those under 50 cm⁻¹ raised to that, which understates the entropy of what is loosely bound.", "°C": [200, 300, 400], "forward": {"rev-vdW-DF2_zero_point_change_to_the_top_eV": -0.1, "rev-vdW-DF2_prefactor_over_the_top_at_300_°C_per_s": "3.4e+12", "log10_rate_constant_per_s": {"rev-vdW-DF2": [-1.9, 0.7, 2.5], "r²SCAN+rVV10": [-3.9, -1.0, 1.1], "optB88-vdW": [-2.0, 0.6, 2.4], "RPBE": [-3.4, -0.5, 1.5], "range": [2.0, 1.7, 1.4], "range_without_RPBE": [2.0, 1.7, 1.4]}}, "backward": {"rev-vdW-DF2_zero_point_change_to_the_top_eV": -0.02, "rev-vdW-DF2_prefactor_over_the_top_at_300_°C_per_s": "6.0e+12", "log10_rate_constant_per_s": {"rev-vdW-DF2": [1.0, 3.1, 4.6], "r²SCAN+rVV10": [-1.7, 0.8, 2.6], "optB88-vdW": [0.8, 2.9, 4.4], "RPBE": [0.3, 2.5, 4.1], "range": [2.7, 2.3, 2.0], "range_without_RPBE": [2.7, 2.3, 2.0]}}}, "in_rev-vdW-DF2": {"apart": {"CHCHCHC*": "C to 3 Al; C to 1 Al and 1 Cu", "CH*": "C to 3 Al and 1 Cu", "CHCHC*": "C to 3 Al; C to 1 Cu; C to 1 Al and 1 Cu"}, "along_the_path": {"before": {"eV_against_the_top_on_the_structures_mesh": -1.53, "parting_C4–C6_Å": 1.41, "bonded": "C to 4 Al; C to 1 Al; C to 1 Al and 1 Cu"}, "top": {"eV_against_the_top_on_the_structures_mesh": 0.0, "parting_C4–C6_Å": 2.14, "bonded": "C to 4 Al; C to 1 Al; C to 1 Al and 1 Cu; C to 2 Al and 1 Cu"}, "after": {"eV_against_the_top_on_the_structures_mesh": -0.5, "parting_C4–C6_Å": 3.11, "bonded": "C to 4 Al; C to 1 Al; C to 1 Al and 1 Cu; C to 2 Al and 1 Cu"}}, "at_the_top": {"bonds_to_the_slab_Å": {"C1–Al(s)": [1.97, 2.05, 2.16, 2.24], "C2–Al(s)": [2.31], "C4–Cu(s)": [1.95], "C4–Al(s)": [2.45], "C6–Al(s)": [1.98, 2.06], "C6–Cu(s)": [2.04]}, "own_bonds_Å": {"C1–C2": 1.45, "C2–H3": 1.1, "C2–C4": 1.43, "C4–H5": 1.1, "C6–H7": 1.1}, "bader_charge_e": -3.93, "bader_charges_e": {"C1": -1.94, "C2": -0.27, "H3": 0.03, "C4": -0.43, "H5": 0.04, "C6": -1.41, "H7": 0.04}, "work_function_eV": {"clean": 4.6, "with_it": 4.34}, "d_band_centre_of_the_bonded_atoms_when_clean_eV": -3.3, "largest_move_of_a_slab_atom_Å": 0.72, "wavenumbers_cm-1": "355i 224 269 364 374 384 470 485 520 648 731 748 814 873 1012 1128 1176 1289 2951 3023 3034", "structure_Å": "C1 0.00 0.00 -0.03; C2 0.49 -0.73 1.12; H3 -0.06 -0.72 2.07; C4 1.87 -1.12 1.16; H5 2.25 -1.53 2.10; C6 2.94 0.73 1.05; H7 3.14 0.69 2.13; Al(s) 0.84 -0.45 -1.85; Al(s) -1.52 1.22 -0.28; Al(s) 1.46 1.59 0.06; Al(s) -1.12 -1.94 -0.01; Al(s) 1.91 -2.93 -0.48; Cu(s) 3.12 -0.79 -0.30; Al(s) 4.56 1.22 -0.14"}}, "run_times": ["a search for a fragment's poses with the learned potential PET-MAD (79 atoms): 394 s on 16 vCPUs (AMD EPYC).", "a search for a step's saddles with the learned potential PET-MAD (79 atoms): 745 s on 16 vCPUs (Intel Xeon).", "rev-vdW-DF2 search for a saddle and its ends in our DFT code, with the learned potential PET-MAD choosing the steps, 2 runs (79 atoms): 721 to 764 s each on 16 vCPUs (AMD EPYC, Intel Xeon).", "rev-vdW-DF2 relaxation of a slab in our DFT code (72 atoms): 53 s on 16 vCPUs (Intel Xeon).", "rev-vdW-DF2 single point on a slab in our DFT code, with a search for lower electronic states, 3 runs (72 to 79 atoms): 18 to 424 s each on 16 vCPUs (AMD EPYC, Intel Xeon).", "r²SCAN+rVV10 single point on a slab in our DFT code, with a search for lower electronic states, 2 runs (72 to 79 atoms): 152 to 439 s each on 16 vCPUs (Intel Xeon).", "optB88-vdW single point on a slab in our DFT code, with a search for lower electronic states, 2 runs (72 to 79 atoms): 28 to 39 s each on 16 vCPUs (AMD EPYC).", "RPBE single point on a slab in our DFT code, with a search for lower electronic states, 2 runs (72 to 79 atoms): 21 to 47 s each on 16 vCPUs (AMD EPYC).", "searches for saddles and their ends with a learned potential, and not DFT (79 atoms): 31 s on one shared H100.", "rev-vdW-DF2 force constants of an adsorbate by finite differences in our DFT code, 2 runs (79 atoms): 218 to 1,017 s each on 16 vCPUs (AMD EPYC, Intel Xeon)."]}